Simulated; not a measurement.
{"formula": "CaCuO2", "space_group": "P4/mmm", "property": "effective masses", "method": {"name": "r²SCAN without spin–orbit coupling or phonons, as the bare bands' conductivity masses, averaged over each edge's carriers at 300 K", "program": "The DFT code and BoltzTraP2 26.3.1", "known_error": "We have no test on magnets, whose masses depend strongly on the functional."}, "notes": ["A carrier's mass is the harmonic mean over directions.", "The distance to the next band is the least at one k-point, among the states within 0.1 eV of the edge.", "The moments are held in their order, which a real crystal may have lost at 300 K. Another order, even of nearly the same energy, can halve or double a heavy mass.", "Values are capped at 50 mₑ. A heavier mass is only rough, and the interpolation's noise can make it far too light.", "The remaining notes are on the crystal's structure and ground state.", "A non-collinear magnetic order, of which none was calculated, may be lower.", "r²SCAN can choose the wrong magnetic order, or give one to a crystal that really has none."], "caution": "Some of these results are doubtful; see the notes after them.", "values": {"electron_mass_mₑ": 0.77, "electron_masses_by_direction_mₑ": {"in the ab plane": 0.55, "along c": 3.8}, "electron_density_of_states_mass_mₑ": 1.6, "effective_density_of_conduction_states_at_300_K_per_cm3": 5.1e+19, "distance_to_the_next_conduction_band_of_its_spin_eV": 4.28, "hole_mass_mₑ": 0.45, "hole_masses_by_direction_mₑ": {"in the ab plane": 0.3, "along c": "over 50"}, "hole_density_of_states_mass_mₑ": 3.9, "effective_density_of_valence_states_at_300_K_per_cm3": 2e+20, "distance_to_the_next_valence_band_of_its_spin_eV": 0.96}, "structure": {"cell": {"a": 3.833, "c": 3.165}, "sites": [["Ca", "1a", 0, 0, 0], ["Cu", "1d", 0.5, 0.5, 0.5], ["O", "2e", 0, 0.5, 0.5]], "relaxed_in": "r²SCAN", "starting_structure": "a calculated one from the Materials Project"}, "ground_state": {"method": "r²SCAN", "program": "dft", "energy_above_hull_meV_per_atom": 8, "magnetic_order": "antiferromagnetic"}, "notes_on_the_results": {"notes": ["Holes: 0.30 mₑ in the ab plane and 390 along c, with a harmonic mean of 0.45. Their density-of-states mass, with all bands and valleys, is 3.95 mₑ. At the edge's own wavevector, the next band of its spin lies 1.38 eV lower. Among the states within 0.1 eV of the edge, that vertical distance falls to about 0.96 eV.", "The gap of these bands, 0.20 eV, is well under HSE06's, 2.38, but HSE06 can overstate the gaps of such compounds, so either may be the nearer.", "The magnetic cell is twice as large as the crystal's primitive cell. That folds the bands, so the next band can be the same one, brought from another wavevector.", "The remaining notes are on the crystal's structure and ground state.", "Learned potentials relaxed some other structures of this formula and put them higher, and DFT didn't calculate them, so one may still be lower.", "Without a U, the gap in r²SCAN of a compound with moments on an open d shell can be several times too narrow."]}, "run_times": {"this_property": ["r²SCAN single point with band energies (8 atoms, 8×8×8 k-mesh, bands at 66 k-points, spin-polarised): 19 s on 4 vCPUs (AMD EPYC).", "r²SCAN single point with band energies, 5 runs (8 atoms, 8×8×8 k-mesh, spin-polarised): from 11 s to 14 s (both of those: bands at 320 k-points) on 16 vCPUs, summing to 64 s.", "BoltzTraP2, band interpolation and Boltzmann transport (8 atoms, 4 bands, 763 irreducible k-points): 35 s on 4 vCPUs (AMD EPYC).", "Together these used 21 vCPU-minutes."]}}